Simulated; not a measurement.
{"formula": "Rb3Sc3NpS8", "space_group": "R-3m", "property": "magnetic ordering temperature, exchange couplings and magnons", "method": {"name": "r²SCAN+rVV10 fit to collinear orders' energies, with a classical Monte Carlo", "program": "The DFT code and UppASD 6.0.2", "known_error": "Our tests had too few crystals with such spins to give its error."}, "notes": ["These values belong to the calculated collinear order, which may well not be the real one, and another order would have others.", "The couplings are from the energies of collinear orders, with the relaxed crystal held. 6 runs were made, in cells of up to 30 atoms. The k-meshes have 12 to 16 points.", "The Curie–Weiss temperature is much rougher than an ordering temperature, and can have the wrong sign where couplings compete.", "With the same couplings, quantum spins S would have mean-field and Curie–Weiss temperatures (S + 1)/S times as large as these classical ones.", "The remaining notes are on the crystal's structure and ground state.", "A partly filled 5f shell has several states in r²SCAN, and a calculation can end in one that is up to 0.1 eV per atom above the lowest, with another gap and another ranking of the magnetic orders.", "The ground state's moments on neptunium are the spins alone, without the orbital moments that spin–orbit coupling brings. The real moments on neptunium, and their order, may be quite different, or they may vanish.", "r²SCAN puts the filled 5f levels of neptunium too high and the empty ones too low, so the real gap may be much wider than r²SCAN's.", "r²SCAN+rVV10 can choose the wrong magnetic order, or give one to a crystal that really has none."], "caution": "Some of these results are doubtful; see the notes after them.", "values": {"neel_temperature_K": null}, "structure": {"cell": {"a": 7.652, "c": 23.073}, "sites": [["Rb", "9d", 0.5, 0, 0.5], ["Sc", "9e", 0.5, 0, 0], ["Np", "3a", 0, 0, 0], ["S", "6c", 0, 0, 0.2728], ["S", "18h", 0.1618, 0.8382, 0.6043]], "relaxed_in": "r²SCAN+rVV10", "starting_structure": "a calculated one from the Alexandria database"}, "ground_state": {"method": "r²SCAN+rVV10", "program": "dft", "energy_above_hull_meV_per_atom": 12, "magnetic_order": "antiferromagnetic"}, "notes_on_the_results": {"notes": ["Because of the f moments of Np, none of the figures below is given as a value.", "They are fitted to E = −Σ J e·e over pairs of unit vectors, so a positive J favours parallel spins. There are 2 couplings, out to 8.9 Å, which take in those of longer bonds. The fit misses the energies by 0.00 meV per spin, where those energies span 2.2 meV per spin. The spins are Np 3.0 μB, by the orders' net moments. Spin–orbit coupling is left out, and the functional describes the f moments of Np badly, so what follows may be far from the truth.", "The chief couplings in meV, each with the first atom's number of such neighbours and how their spins lie: Np–Np −0.55 (6 at 7.65 Å, 67% opposed), +0.01 (6 at 8.87 Å, 67% opposed).", "All of one atom's couplings add up to: Np +1.08 meV. In such a sum each counts as positive where it favours this order. In the model, parallel spins lie 2.2 meV per spin above this order, with the structure held.", "Cooled in UppASD, the model ends in a spiral or canted state, 0.28 meV per spin below this order. That gain is 34.4% of the cooled state's energy. In that state the Np–Np pairs at 7.65 Å that are parallel in this order have a mean cosine of −0.50, and the Np–Np pairs at 7.65 Å that are opposed in this order have a mean cosine of −0.50.", "In a classical Monte Carlo (UppASD) the cooled state orders at 2.0 K, against 6.4 K in mean field. That state isn't the collinear order that was calculated. In one direction its order has next to no stiffness, since its layers or chains are hardly coupled or since couplings cancel, and a lone layer or chain of such spins never quite orders. So the Monte Carlo's figure is only an estimate: the temperature at which the order spreads across the finite sample that was simulated, or across one of its layers. Whether and where the real crystal orders would depend on its anisotropy and on quantum fluctuations, which are left out. The Curie–Weiss temperature is −13 K for these classical spins."]}, "run_times": {"this_property": ["r²SCAN+rVV10 single point, 6 runs (30 atoms, spin-polarised): from 46 s (12 k-points) to 67 s (15 k-points) on 16 vCPUs (Intel Xeon), summing to 5.5 min.", "UppASD, classical Heisenberg Monte Carlo temperature scan with the model's ground state (2 spins and 12 couplings per cell, supercells of some thousands of spins): 42 s on 16 vCPUs (AMD EPYC).", "Together these used 99 vCPU-minutes."]}}